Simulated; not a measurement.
{"formula": "Ca2Ga2O5", "space_group": "Ima2", "property": "surface energy and band edges", "of": {"face": "(1 0 1)", "terminations": ["Ga, with CaO at 0.58 Å beneath it as cut", "Ca, with O at 0.38 Å beneath it as cut"]}, "method": {"name": "r²SCAN on a slab", "program": "dft"}, "notes": ["The cut breaks 18.5 Ca–O (2.44 to 2.95 Å) and 9.2 Ga–O (1.90 to 2.10 Å) bonds per nm², for the two new faces together.", "The slab's two sides differ, so its energy and stress are their means, and any pair of numbers is in the order of the terminations.", "The slab is bare and stoichiometric. A learned potential (PET-OMat) chose its cut.", "The remaining notes are on the crystal's structure and ground state.", "The gap in r²SCAN is typically 20 to 30% too narrow, by our tests."], "caution": "Some of these results are doubtful; see the notes after them.", "structure": {"cell": {"a": 14.581, "b": 5.57, "c": 5.351}, "sites": [["Ca", "8c", 0.1071, 0.0276, 0], ["Ga", "4a", 0, 0, 0.4884], ["Ga", "4b", 0.25, 0.5706, 0.0354], ["O", "4b", 0.25, 0.6238, 0.3855], ["O", "8c", 0.0142, 0.7458, 0.2401], ["O", "8c", 0.1411, 0.0702, 0.4581]], "relaxed_in": "r²SCAN", "starting_structure": "a calculated one from the Materials Project", "slab": {"atoms": 72, "thickness_A": 20.1, "surface_cell": {"a": 5.57, "b": 8.25, "gamma": 109.7}}}, "values": {"mean_surface_energy_J_per_m2": null, "ionisation_energy_eV": null, "electron_affinity_eV": null}, "ground_state": {"method": "r²SCAN", "program": "dft", "energy_above_hull_meV_per_atom": 9, "magnetic_order": "none"}, "notes_on_the_results": {"notes": ["As cut, the slab has an electric field inside, from a polar cut or from charge that passes between its sides, and it wasn't relaxed. Another termination of this face needn't have one. Such a field tilts a slab's levels, and makes its energy depend on its thickness. So its figures are unreliable, and none is given as a value."], "on_the_method": {"known_error": "None applies, since it gives no value."}}, "run_times": {"this_property": ["The learned potential PET-OMat, first guess at the structure, which DFT may not use (18 atoms): 9 s on 4 vCPUs (Intel Xeon).", "The learned potential PET-OMat, screening and relaxations of candidate slabs, 4 runs (at most 128 atoms): from 1.7 min (1 face) to 6.5 min (12 faces) on 16 vCPUs, summing to 13 min.", "r²SCAN relaxation in a fixed cell, 6 runs (cell with vacuum): from 3.9 min (72 atoms, 4 k-points, 8 steps) to 67 min (108 atoms, 4 k-points, 22 steps) on 16 vCPUs, summing to 1.9 h.", "r²SCAN single point, 20 runs: from 20 s (36 atoms, 42 k-points) to 25 min (108 atoms, 42 k-points, cell with vacuum) on 16 vCPUs, summing to 1.9 h.", "r²SCAN single point, 6 runs: from 18 s (18 atoms, 63 k-points) to 2.6 min (72 atoms, 3 k-points, cell with vacuum) on 4 vCPUs (AMD EPYC), summing to 6.7 min.", "r²SCAN single point, 2 runs (180 atoms, 28 k-points, cell with vacuum): 38 min each on 32 vCPUs (AMD EPYC).", "r²SCAN single point with band energies, 3 runs (108 atoms, cell with vacuum): from 7.4 min (8 k-points, bands at 18 k-points) to 12 min (6 k-points, bands at 17 k-points) on 16 vCPUs (AMD EPYC), summing to 27 min.", "r²SCAN single point with band energies, 2 runs (18 atoms, 32 k-points, bands at 1 k-point): 7 to 9 s each on 4 vCPUs (AMD EPYC).", "HSE06 single point, 4 runs: from 28 s (18 atoms, 32 k-points) to 44 min (72 atoms, 4 k-points, cell with vacuum) on 16 vCPUs, summing to 92 min.", "Together these used 137 vCPU-hours.", "These runs were for 7 cuts of its faces together."]}}